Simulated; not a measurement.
{"formula": "C18H11ClN3O4Re", "space_group": "P-1", "property": "electric field gradients and quadrupole couplings", "method": {"name": "r²SCAN+rVV10", "program": "dft", "known_error": "In our tests on 74 crystals, 83 quadrupole couplings of various elements lay typically 10% from the measured ones, and within 25% four times in five, though small ones can be far off."}, "notes": ["The gradients are for atoms at rest. Vzz is the tensor's principal value of largest size. A coupling is the size of eQVzz/h, for the isotope's tabulated quadrupole moment Q (Stone, IAEA, INDC(NDS)-0833, 2021). A site's number counts its element's sites in the structure's order. The gradients are calculated with harder PAW data than usual, which can change the gradients at elements other than Re by about a tenth.", "Spin–orbit coupling is left out, which can move the gradients at and beside Re. In our tests it moved some heavy elements' by next to nothing, and Bi's in Bi₂Se₃ by over half.", "Our tests had no ²H, and no ¹⁴N in a molecule. Where water or a CH₃, NH₃ or NH₄ group turns, a measured coupling is an average, and can be far smaller.", "The remaining notes are on the crystal's structure and ground state.", "In a crystal of molecules, the gap in r²SCAN+rVV10 was typically 35 to 45% narrower than by G₀W₀ in our tests.", "With spin–orbit coupling a gap in r²SCAN+rVV10 is usually too narrow, so it needn't be nearer the real one than the gap without."], "caution": "Some of these results are doubtful; see the notes after them.", "values": {"sites": {"Re": {"Vzz_1e21_V_per_m2": 16.3, "asymmetry": 0.65, "Vzz_axis": "towards a neighbouring C", "isotope": "187Re", "quadrupole_coupling_size_MHz": 764, "highest_NQR_line_MHz": 214}, "C1": {"Vzz_1e21_V_per_m2": -7.16, "asymmetry": 0.02}, "C2": {"Vzz_1e21_V_per_m2": -7.54, "asymmetry": 0.03}, "C3": {"Vzz_1e21_V_per_m2": 3.63, "asymmetry": 0.85}, "C4": {"Vzz_1e21_V_per_m2": 3.9, "asymmetry": 0.04}, "C5": {"Vzz_1e21_V_per_m2": -4.21, "asymmetry": 0.64}, "C6": {"Vzz_1e21_V_per_m2": 2.69, "asymmetry": 0.11}, "C7": {"Vzz_1e21_V_per_m2": 4.01, "asymmetry": 0.5}, "C8": {"Vzz_1e21_V_per_m2": 4.61, "asymmetry": 0.01}, "C9": {"Vzz_1e21_V_per_m2": 2.78, "asymmetry": 0.86}, "C10": {"Vzz_1e21_V_per_m2": 2.84, "asymmetry": 0.8}, "C11": {"Vzz_1e21_V_per_m2": 3.53, "asymmetry": 0.2}, "C12": {"Vzz_1e21_V_per_m2": 2.9, "asymmetry": 0.14}, "C13": {"Vzz_1e21_V_per_m2": 3.56, "asymmetry": 0.69}, "C14": {"Vzz_1e21_V_per_m2": 2.86, "asymmetry": 0.43}, "C15": {"Vzz_1e21_V_per_m2": 4.48, "asymmetry": 0.03}, "C16": {"Vzz_1e21_V_per_m2": 3.62, "asymmetry": 0.23}, "C17": {"Vzz_1e21_V_per_m2": 3.71, "asymmetry": 0.14}, "C18": {"Vzz_1e21_V_per_m2": -7.1, "asymmetry": 0.04}, "O1": {"Vzz_1e21_V_per_m2": 1.05, "asymmetry": 0.29, "isotope": "17O", "quadrupole_coupling_size_MHz": 0.651, "highest_NQR_line_MHz": 0.192}, "O2": {"Vzz_1e21_V_per_m2": 0.73, "asymmetry": 0.87, "isotope": "17O", "quadrupole_coupling_size_MHz": 0.45, "highest_NQR_line_MHz": 0.121}, "O3": {"Vzz_1e21_V_per_m2": 14.3, "asymmetry": 0.55, "isotope": "17O", "quadrupole_coupling_size_MHz": 8.84, "highest_NQR_line_MHz": 2.52}, "O4": {"Vzz_1e21_V_per_m2": 0.5, "asymmetry": 1.0, "isotope": "17O", "quadrupole_coupling_size_MHz": 0.31, "highest_NQR_line_MHz": 0.082}, "N1": {"Vzz_1e21_V_per_m2": -9.75, "asymmetry": 0.3, "isotope": "14N", "quadrupole_coupling_size_MHz": 4.82, "highest_NQR_line_MHz": 3.98}, "N2": {"Vzz_1e21_V_per_m2": -5.42, "asymmetry": 0.03, "isotope": "14N", "quadrupole_coupling_size_MHz": 2.68, "highest_NQR_line_MHz": 2.03}, "N3": {"Vzz_1e21_V_per_m2": -4.63, "asymmetry": 0.56, "isotope": "14N", "quadrupole_coupling_size_MHz": 2.29, "highest_NQR_line_MHz": 2.03}, "H1": {"Vzz_1e21_V_per_m2": 2.57, "asymmetry": 0.09, "isotope": "2H", "quadrupole_coupling_size_MHz": 0.178, "highest_NQR_line_MHz": 0.137}, "H2": {"Vzz_1e21_V_per_m2": 2.9, "asymmetry": 0.16, "isotope": "2H", "quadrupole_coupling_size_MHz": 0.2, "highest_NQR_line_MHz": 0.158}, "H3": {"Vzz_1e21_V_per_m2": 2.66, "asymmetry": 0.08, "isotope": "2H", "quadrupole_coupling_size_MHz": 0.184, "highest_NQR_line_MHz": 0.142}, "H4": {"Vzz_1e21_V_per_m2": 2.65, "asymmetry": 0.06, "isotope": "2H", "quadrupole_coupling_size_MHz": 0.183, "highest_NQR_line_MHz": 0.14}, "H5": {"Vzz_1e21_V_per_m2": 2.74, "asymmetry": 0.1, "isotope": "2H", "quadrupole_coupling_size_MHz": 0.189, "highest_NQR_line_MHz": 0.146}, "H6": {"Vzz_1e21_V_per_m2": 2.74, "asymmetry": 0.04, "isotope": "2H", "quadrupole_coupling_size_MHz": 0.189, "highest_NQR_line_MHz": 0.144}, "H7": {"Vzz_1e21_V_per_m2": 2.76, "asymmetry": 0.06, "isotope": "2H", "quadrupole_coupling_size_MHz": 0.191, "highest_NQR_line_MHz": 0.146}, "H8": {"Vzz_1e21_V_per_m2": 2.78, "asymmetry": 0.08, "isotope": "2H", "quadrupole_coupling_size_MHz": 0.192, "highest_NQR_line_MHz": 0.148}, "H9": {"Vzz_1e21_V_per_m2": 2.77, "asymmetry": 0.04, "isotope": "2H", "quadrupole_coupling_size_MHz": 0.191, "highest_NQR_line_MHz": 0.146}, "H10": {"Vzz_1e21_V_per_m2": 2.72, "asymmetry": 0.06, "isotope": "2H", "quadrupole_coupling_size_MHz": 0.188, "highest_NQR_line_MHz": 0.143}, "H11": {"Vzz_1e21_V_per_m2": 2.84, "asymmetry": 0.05, "isotope": "2H", "quadrupole_coupling_size_MHz": 0.196, "highest_NQR_line_MHz": 0.15}, "Cl": {"Vzz_1e21_V_per_m2": 11.0, "asymmetry": 0.4, "isotope": "35Cl", "quadrupole_coupling_size_MHz": 21.7, "highest_NQR_line_MHz": 11.1}}}, "structure": {"cell": {"a": 6.386, "b": 10.419, "c": 13.247, "alpha": 100.99, "beta": 92.71, "gamma": 100.1}, "sites": [["Re", "2i", 0.2154, 0.3766, 0.2418], ["C", "2i", 0.1446, 0.5485, 0.2633], ["C", "2i", 0.1457, 0.3682, 0.3806], ["C", "2i", 0.2442, 0.4592, 0.0275], ["C", "2i", 0.2471, 0.4416, 0.9216], ["C", "2i", 0.2492, 0.9063, 0.0967], ["C", "2i", 0.2562, 0.0034, 0.0368], ["C", "2i", 0.2637, 0.0918, 0.5203], ["C", "2i", 0.2644, 0.3175, 0.8654], ["C", "2i", 0.2688, 0.2387, 0.0242], ["C", "2i", 0.2728, 0.1351, 0.0848], ["C", "2i", 0.2761, 0.2154, 0.9174], ["C", "2i", 0.271, 0.9476, 0.2036], ["C", "2i", 0.2967, 0.0822, 0.2466], ["C", "2i", 0.3468, 0.1234, 0.3599], ["C", "2i", 0.4166, 0.7566, 0.4948], ["C", "2i", 0.4449, 0.1821, 0.5668], ["C", "2i", 0.467, 0.7856, 0.6006], ["C", "2i", 0.4986, 0.4611, 0.2908], ["O", "2i", 0.0961, 0.3639, 0.4625], ["O", "2i", 0.1128, 0.6564, 0.275], ["O", "2i", 0.2264, 0.7771, 0.055], ["O", "2i", 0.3306, 0.4841, 0.6773], ["N", "2i", 0.2156, 0.0609, 0.4182], ["N", "2i", 0.2548, 0.3603, 0.0785], ["N", "2i", 0.2882, 0.1755, 0.189], ["H", "2i", 0.1516, 0.0418, 0.566], ["H", "2i", 0.2059, 0.7636, 0.9786], ["H", "2i", 0.2332, 0.5547, 0.0741], ["H", "2i", 0.2364, 0.5244, 0.884], ["H", "2i", 0.2412, 0.9734, 0.9537], ["H", "2i", 0.2654, 0.3009, 0.7823], ["H", "2i", 0.2689, 0.8765, 0.2534], ["H", "2i", 0.2895, 0.118, 0.875], ["H", "2i", 0.2704, 0.6889, 0.4621], ["H", "2i", 0.3622, 0.7422, 0.6521], ["H", "2i", 0.4778, 0.2027, 0.6499], ["Cl", "2i", 0.159, 0.7458, 0.8236]], "relaxed_in": "r²SCAN+rVV10", "starting_structure": "a measured one from the Crystallography Open Database"}, "ground_state": {"method": "r²SCAN+rVV10", "program": "dft", "energy_above_hull_meV_per_atom": 231, "magnetic_order": "none"}, "notes_on_the_results": {"notes": ["By Löwdin's projections, Re's d orbitals hold 5.85 electrons, and dxy + dx²−y² − (dxz + dyz)/2 − dz² is −0.01, with z along the axis of Vzz. These counts move charge from anions to cations, so they compare only between sites with like neighbours, and to about 0.03 electron. A positive imbalance makes Vzz more positive, but uneven p orbitals, which aren't counted, often outweigh it.", "Where the asymmetry is near 1, Vzz's sign and axis say little.", "The remaining notes are on the crystal's structure and ground state.", "The ground state's band edges weren't searched for again with spin–orbit coupling, so its gap with that may be too wide."]}, "run_times": {"this_property": ["r²SCAN+rVV10 single point with electric field gradients (76 atoms, 56 k-points, 800 eV cutoff): 2.8 min on 16 vCPUs (Intel Xeon).", "r²SCAN+rVV10 single point (76 atoms, 56 k-points): 1.8 min on 16 vCPUs (Intel Xeon).", "Together these used 74 vCPU-minutes."]}}